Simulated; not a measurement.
{"formula": "Zr8Co2Ni", "space_group": "C2/m", "property": "plasma frequency and Fermi velocity", "method": {"name": "r²SCAN", "program": "The DFT code and BoltzTraP2 26.3.1", "known_error": "In our tests on 28 metals, its plasma frequencies missed the measured ones by 13% in the median and were mostly too high, most of all in the magnets Fe and FeSn, at 1.7 and 2.6 times the measured."}, "notes": ["BoltzTraP2 interpolated the bands from 3172 irreducible k-points. The sums over the Fermi surface are at 300 K, without spin–orbit coupling. The plasma frequency is Drude's, unscreened. All electrons are taken to have one mean free path λ, which isn't calculated. Correlations that make electrons heavier are left out.", "These are the figures of the magnetic order that is given, and can change much with that order.", "The remaining notes are on the crystal's structure and ground state.", "r²SCAN puts the magnetic metals Cr, Fe and Co too low in energy beside many of their compounds, so one that has been made can seem unstable, most of all where that element is among its competing phases."], "caution": "The crystal's structure or ground state is in some doubt; see the notes after the results.", "structure": {"cell": {"a": 16.581, "b": 4.637, "c": 5.957, "beta": 110.47}, "sites": [["Zr", "4i", 0.0911, 0, 0.4701], ["Zr", "4i", 0.1758, 0, 0.0098], ["Zr", "4i", 0.3, 0, 0.6553], ["Zr", "4i", 0.4687, 0, 0.2205], ["Co", "4i", 0.3316, 0, 0.2621], ["Ni", "2a", 0, 0, 0]], "relaxed_in": "r²SCAN", "starting_structure": "a calculated one from the Alexandria database"}, "values": {"plasma_frequency_eV": 1.93, "rms_fermi_velocity_1e5_m_per_s": 1.92, "resistivity_times_mean_free_path_1e-16_ohm_m2": 27.6, "lowest_plasma_frequency_eV": 1.67, "highest_plasma_frequency_eV": 2.09, "resistivity_times_mean_free_path_along_best_axis_1e-16_ohm_m2": 24.3, "resistivity_times_mean_free_path_along_worst_axis_1e-16_ohm_m2": 33.6}, "ground_state": {"method": "r²SCAN", "program": "dft", "energy_above_hull_meV_per_atom": 88, "magnetic_order": "antiferromagnetic", "kind_of_order_is_decided_in_this_method": false}, "notes_on_the_results": {"notes": ["The plasma frequency is 2.09 eV at 26° from [10−1], 1.99 along b and 1.67 at 26° from [101], with a root mean square of 1.93. On their own k-mesh, these sums have 0.76 states per eV and atom at the Fermi level.", "The resistivity times λ is 24.3 × 10⁻¹⁶ Ω m² along b, 26.5 at 18° from [10−1] and 33.6 at 34° from [101], with a harmonic mean of 27.6.", "The remaining notes are on the crystal's structure and ground state.", "The magnetic order is undecided, since the lowest states are too close to rank with confidence. DFT often gives a metal weak moments that the real one lacks, so this one's may not be real."]}, "run_times": {"this_property": ["r²SCAN single point with band energies, 22 runs (22 atoms, 225 k-points, spin-polarised): from 80 s (bands at 317 k-points) to 8.4 min (bands at 252 k-points) on 16 vCPUs, summing to 77 min.", "BoltzTraP2, band interpolation and Boltzmann transport, 4 runs (22 atoms, 32 bands): from 4 s (58 irreducible k-points) to 8 s (1,009 irreducible k-points) on 4 vCPUs (Intel Xeon), summing to 22 s.", "BoltzTraP2, band interpolation and Boltzmann transport (22 atoms, 32 bands, 3,172 irreducible k-points): 32 s on 32 vCPUs (Intel Xeon).", "Together these used 21 vCPU-hours."]}}